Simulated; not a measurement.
{"formula": "AcCuTh2N4", "space_group": "Cmcm", "property": "band gap", "method": {"name": "HSE06, without phonons or spin–orbit coupling, but for the values that name the coupling", "program": "dft", "known_error": "In our tests on 80 compounds of Cu or Ag, HSE06 missed the measured gap by 0.35 eV on average, and was usually too narrow."}, "notes": ["The change that spin–orbit coupling makes to the gap is from HSE06 made self-consistent with it.", "Coordinates of k are in the reciprocal axes of the conventional cell."], "values": {"band_gap_eV": 1.78, "gap_type": "indirect", "valence_top_at": "zone-boundary point k = (0.5, 0.5, 0)", "conduction_bottom_at": "zone-boundary point k = (0, 1, 0)", "least_direct_gap_eV": 1.83, "least_direct_gap_at": "zone-boundary point k = (0, 1, 0)", "band_gap_with_spin_orbit_eV": 1.52, "least_direct_gap_with_spin_orbit_eV": 1.82}, "structure": {"cell": {"a": 3.675, "b": 11.99, "c": 12.014}, "sites": [["Cu", "4c", 0, 0.1688, 0.25], ["Ac", "4c", 0, 0.8993, 0.25], ["Th", "8f", 0, 0.3676, 0.5598], ["N", "4a", 0, 0, 0], ["N", "4c", 0, 0.5557, 0.25], ["N", "8f", 0, 0.2638, 0.1118]], "relaxed_in": "r²SCAN", "starting_structure": "a calculated one from the Alexandria database"}, "ground_state": {"method": "r²SCAN", "program": "dft", "energy_above_hull_meV_per_atom": 0, "band_gap_eV": 1.21, "band_gap_with_spin_orbit_eV": 0.99, "magnetic_order": "none"}, "run_times": {"this_property": ["HSE06 single point with band energies (16 atoms, 96 k-points, bands at 1 k-point): 40 s on 32 vCPUs (Intel Xeon).", "HSE06 single point with band energies (16 atoms, 12 k-points, bands at 1 k-point): 10 s on 16 vCPUs (AMD EPYC).", "HSE06+SOC single point with band energies (16 atoms, 12 k-points, bands at 1 k-point): 5.4 min on 32 vCPUs (Intel Xeon).", "Together these used 3.3 vCPU-hours."]}}